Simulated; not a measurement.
{"formula": "Ba3PaV2O9", "space_group": "Cm", "property": "band gap", "method": {"name": "HSE06, without phonons or spin–orbit coupling, but for the values that name the coupling", "program": "dft", "known_error": "In our tests on seven magnetic oxides of Ti or V, HSE06's gap was 0.9 to 2.2 eV wider than the measured one."}, "notes": ["The least direct gap is taken within one spin.", "HSE06 can hold up moments and open a false gap in a compound that is really a metal, as many with one d electron or a mixed valence are.", "That is with the moments along c, and is only an estimate, since a magnet's band edges may be other states in the two methods.", "Coordinates of k are in the reciprocal axes of the conventional cell.", "The remaining notes are on the crystal's structure and ground state.", "Few compounds of Pa have been made, so a missing competing phase is likelier than usual.", "r²SCAN+U can choose the wrong magnetic order, or give one to a crystal that really has none.", "With a U, an order of the d orbitals can distort a crystal far more than it really does."], "caution": "The crystal's structure or ground state is in some doubt; see the notes after the results.", "structure": {"cell": {"a": 10.07, "b": 5.803, "c": 7.18, "beta": 90.04}, "sites": [["Ba", "2a", 0, 0, 0], ["Ba", "2a", 0.3312, 0, 0.3185], ["Ba", "2a", 0.6643, 0, 0.637], ["Pa", "2a", 0.3327, 0, 0.8185], ["V", "2a", 0.0005, 0, 0.4696], ["V", "2a", 0.6668, 0, 0.171], ["O", "2a", 0.1617, 0, 0.6417], ["O", "2a", 0.5099, 0, 0.9958], ["O", "2a", 0.8193, 0, 0.3063], ["O", "4b", 0.0787, 0.2521, 0.3164], ["O", "4b", 0.2445, 0.2586, 0.9964], ["O", "4b", 0.4179, 0.2617, 0.6391]], "relaxed_in": "r²SCAN+U (U = 1 eV on V)", "starting_structure": "a calculated one from the Alexandria database"}, "values": {"band_gap_eV": 2.03, "gap_type": "indirect", "valence_top_at": "zone-boundary point k = (1, 0, −0.5)", "conduction_bottom_at": "zone-boundary point k = (0.5, 0.5, 0)", "least_direct_gap_eV": 2.1, "least_direct_gap_at": "zone-boundary point k = (0.5, 0.5, 0)", "band_gap_with_spin_orbit_eV": 2.02, "sizes_of_the_largest_moments_within_atomic_spheres_μB": {"V": 1.49}}, "ground_state": {"method": "r²SCAN+U", "program": "dft", "energy_above_hull_meV_per_atom": 20, "band_gap_eV": 0.85, "band_gap_with_spin_orbit_eV": 0.84, "magnetic_order": "ferromagnetic"}, "notes_on_the_results": {"notes": ["Both edges belong to the majority spin.", "The gap with spin–orbit coupling is HSE06's, less the 0.01 eV that the coupling takes from the gap in r²SCAN+U on this structure.", "The remaining notes are on the crystal's structure and ground state.", "The crystal's relaxation began in space group P-3m1 with 15 atoms in the primitive cell, and didn't keep that symmetry.", "The lowest calculated mixture of competing phases rests on the fitted energy of V, with which that metal's compounds are usually off by 0.1 eV for each of its atoms, and seldom by over 0.3. Alloys and other metal-rich compounds of V are left out in r²SCAN+U, and one of them might lower the mixture."]}, "run_times": {"this_property": ["HSE06 single point with band energies (15 atoms, 48 k-points, bands at 7 k-points, spin-polarised): 6.7 min on 16 vCPUs (Intel Xeon)."]}}